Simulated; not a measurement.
{"film": "amorphous silicon oxycarbide with 9% C and no H", "gas": "H₂", "method": "Plane-wave PAW DFT in VASP 6.6.1, at Γ, in fixed periodic cells with one neutral molecule or atom of the gas. The learned potential PET-MAD-S 1.6, with D3, proposed the sites and paths, and chose the optimiser's steps. Any structure here was then relaxed on r²SCAN+rVV10's own forces, with a cutoff of 400 eV and VASP's standard PAW datasets for most non-metals. Those settings also gave the vibrations, and leave multiple bonds such as N₂'s about 1% too long. Energies are single points at those structures, with more accurate datasets and a cutoff of 600 eV, in r²SCAN+rVV10, rev-vdW-DF2, PBE0-D3(BJ) and r²SCAN. The last lacks long-range dispersion, and any of them may prefer another site or path than the first's. Spin is assumed to be absent. Energies have no zero-point or thermal term, unless they say so.", "cells": "The film is modelled by 5 periodic cells, with no surface, which were chosen from 12 for a low energy and a wide gap. Each was built from chosen groups, with no dangling bond, by Wooten, Winer and Weaire's bond switching on our own rough springs, at a chosen 2.3 g/cm³, so its chemistry is assumed, and a deposited film has more defects. The learned potential PET-MAD-S 1.6 then relaxed each, with or without a brief anneal, and kept whichever of 50 or more local disturbances lowered it, and r²SCAN+rVV10 relaxed it to zero stress. This case tried 5 of them, with their atoms relaxed again in VASP.", "check_against_measurements": "This case has no verdict of its own. r²SCAN+rVV10's medians, with zero-point energy, were compared with measurements by marks that were set beforehand. For He, Ne, H₂, O₂, Ar and N₂ in plain, melt-quenched amorphous SiO₂ they're 0.07 eV from silica glass's heats of solution on average, and five bind too strongly. That passes the mark of 0.1 eV, but is 64% of their mean size, so it shows little more than that they're small. SiO₂ of ordinary density that was built by bond switching does the same.", "known_errors": "These are in r²SCAN+rVV10, with percentages of the values' mean size. A case's cells scatter by 0.12 eV (33%) on average, as a standard deviation, so a median of five is itself rough. In cells of 22 films, nearly all of light elements, eight k-points, relaxing at the final settings, or single points in a second code (our DFT code) each moved the value by at most 0.006 eV (under 2%) on average, as did eight copies of the cell with one molecule, in the learned potential. A harder search from another seed found a site more than 0.05 eV lower in 1 of 30 cells, by 0.38 eV (57% of that one).", "film_alone": {"atoms_in_a_cell": {"Si": 42, "C": 10, "O": 64}, "density_g_per_cm3": 2.39, "median_gap_at_Γ_eV": {"r²SCAN+rVV10": 5.06, "rev-vdW-DF2": 4.44, "PBE0-D3(BJ)": 6.71, "r²SCAN": 5.12}}, "definitions": "A cell's energy of solution is that of moving one molecule or atom from the vacuum to the lowest site found in that cell, and is negative where it binds. The gas has to stay whole, with no new covalent bond, though it may bind to a metal's ion, and H₂O, NH₃, HF and H₂ to any cation. The potential relaxed it from dozens of starts in each cell, and r²SCAN+rVV10 from the lowest few of those. A real film also has rare sites that cells so small lack, which could hold the first of a gas more tightly. The gas's vibrations are harmonic, with the film held. One whose force constant is negative or under 0.05 eV/Å² is listed as soft, and is raised to that wherever it's used. The film's strain energy is that of its atoms as they stand, with the gas taken away, minus the relaxed film's. Two of the film's atoms count as bonded up to 0.33 Å beyond their covalent radii's sum, but not a metal to a metal, Si or Ge, nor two cations that only share an edge. A bond is listed as broken or made only if their distance also changes by more than 0.5 Å.", "cells_with_a_value": 5, "free_gas_in_r²SCAN+rVV10": {"bonds_Å": [0.742], "wavenumbers_per_cm": [4400]}, "median_energy_of_solution_eV": {"r²SCAN+rVV10": -0.13, "rev-vdW-DF2": -0.14, "PBE0-D3(BJ)": -0.15, "r²SCAN": -0.04}, "methods_with_dispersion_agree": {"on_the_sign": true, "spread_eV": 0.02, "as_a_percent_of_r²SCAN+rVV10's": 15}, "r²SCAN+rVV10's_median_with_the_gas's_zero-point_energy_eV": -0.07, "by_cell": {"cell 1": {"energy_above_the_free_gas_eV": {"r²SCAN+rVV10": -0.14, "rev-vdW-DF2": -0.14, "PBE0-D3(BJ)": -0.16, "r²SCAN": -0.04}, "r²SCAN+rVV10": {"zero-point_energy_above_the_free_gas's_eV": 0.06, "gas's_wavenumbers_per_cm": ["soft", 180, 200, 260, 300, 4360], "gas's_bonds_Å": [0.746], "nearest_contacts_Å": "H···O 2.71, H···O 2.80, H···O 2.90, H···O 2.91, H···O 3.03, H···O 3.06", "gas's_Bader_charge": 0.01, "from_its_centre_to_the_untouched_film's_nearest_atom_Å": 3.0, "film's_largest_move_Å": "O 0.02", "film's_strain_energy_eV": 0.0, "film's_bonds_changed": "none", "gas's_atoms_from_its_centre_Å": "H 0.37 0.06 -0.03; H -0.37 -0.06 0.03", "film's_atoms_within_4_Å_of_that_centre": "O -1.25 2.66 0.61; O -2.27 -1.45 1.36; O 1.95 -1.94 1.36; O 2.91 0.99 0.69; O 1.29 2.94 -0.04; O 0.45 -2.90 -1.33; O 1.18 -0.12 3.02; O 2.63 -1.57 -1.30; Si 0.20 3.13 1.13; O 0.68 2.34 2.41; Si 1.22 -1.70 2.76; O -0.27 -2.28 2.74; Si 0.40 1.20 3.48; Si 3.05 -2.11 0.20; Si 2.80 2.57 0.28; O -1.20 0.91 3.51; Si 1.76 -2.58 -2.25; Si -1.83 -2.05 2.80; O -1.50 -1.79 -3.24"}}, "cell 2": {"energy_above_the_free_gas_eV": {"r²SCAN+rVV10": -0.12, "rev-vdW-DF2": -0.13, "PBE0-D3(BJ)": -0.15, "r²SCAN": -0.03}, "r²SCAN+rVV10": {"zero-point_energy_above_the_free_gas's_eV": 0.07, "gas's_wavenumbers_per_cm": ["soft", 190, 210, 260, 330, 4350], "gas's_bonds_Å": [0.747], "nearest_contacts_Å": "H···O 2.63, H···O 2.67, H···O 3.07, H···O 3.09, H···O 3.09, H···O 3.22", "gas's_Bader_charge": 0.0, "from_its_centre_to_the_untouched_film's_nearest_atom_Å": 2.92, "film's_largest_move_Å": "O 0.03", "film's_strain_energy_eV": 0.0, "film's_bonds_changed": "none", "gas's_atoms_from_its_centre_Å": "H 0.35 -0.13 0.01; H -0.35 0.13 -0.01", "film's_atoms_within_4_Å_of_that_centre": "O 1.62 -1.74 -1.70; O -2.16 1.68 -1.12; O 1.30 2.73 0.56; O 0.84 1.22 2.75; O -1.82 -2.32 -1.18; Si 0.50 2.61 1.97; Si 1.77 2.74 -1.00; O 2.83 1.52 -1.20; O -1.10 2.87 1.67; O 2.04 -2.97 0.58; C 0.46 2.67 -2.48; Si 1.66 -3.19 -0.98; Si -1.48 2.50 -2.39; O -3.50 -0.53 -1.48; Si -1.27 -3.60 -0.40; O -1.29 -3.52 1.21; O 2.00 0.23 -3.41; O 0.21 -3.86 -0.95; Si -3.64 1.02 -1.26"}}, "cell 3": {"energy_above_the_free_gas_eV": {"r²SCAN+rVV10": -0.13, "rev-vdW-DF2": -0.14, "PBE0-D3(BJ)": -0.15, "r²SCAN": -0.05}, "r²SCAN+rVV10": {"zero-point_energy_above_the_free_gas's_eV": 0.06, "gas's_wavenumbers_per_cm": ["soft", 130, 190, 230, 330, 4340], "gas's_bonds_Å": [0.747], "nearest_contacts_Å": "H···O 2.59, H···O 2.95, H···O 3.00, H···O 3.12, H···O 3.16, H···O 3.18", "gas's_Bader_charge": 0.0, "from_its_centre_to_the_untouched_film's_nearest_atom_Å": 2.94, "film's_largest_move_Å": "O 0.01", "film's_strain_energy_eV": 0.0, "film's_bonds_changed": "none", "gas's_atoms_from_its_centre_Å": "H 0.36 -0.08 0.02; H -0.36 0.08 -0.02", "film's_atoms_within_4_Å_of_that_centre": "O -2.63 0.86 -1.02; O 1.79 0.85 -2.39; O 0.91 -1.48 -2.71; O -0.21 2.85 -1.58; O -1.35 -0.10 -3.03; O 2.21 2.46 -0.56; O 3.13 -1.23 -0.08; Si -0.67 -1.57 -2.93; O 1.64 -2.16 2.04; Si 0.84 3.35 -0.46; O 0.09 3.40 1.00; O -1.36 -2.67 -1.89; Si 2.09 -0.50 -3.18; Si 3.11 -1.80 1.44; Si -2.73 0.68 -2.69"}}, "cell 4": {"energy_above_the_free_gas_eV": {"r²SCAN+rVV10": -0.13, "rev-vdW-DF2": -0.13, "PBE0-D3(BJ)": -0.15, "r²SCAN": -0.05}, "r²SCAN+rVV10": {"zero-point_energy_above_the_free_gas's_eV": 0.06, "gas's_wavenumbers_per_cm": [130, 150, 220, 240, 300, 4350], "gas's_bonds_Å": [0.747], "nearest_contacts_Å": "H···O 2.71, H···O 2.94, H···O 2.96, H···O 2.98, H···Si 3.18, H···O 3.19", "gas's_Bader_charge": 0.0, "from_its_centre_to_the_untouched_film's_nearest_atom_Å": 3.0, "film's_largest_move_Å": "O 0.01", "film's_strain_energy_eV": 0.0, "film's_bonds_changed": "none", "gas's_atoms_from_its_centre_Å": "H 0.30 0.17 0.14; H -0.30 -0.17 -0.14", "film's_atoms_within_4_Å_of_that_centre": "O -1.92 -2.29 0.34; O 2.02 1.41 -1.90; O 1.99 -1.68 1.75; O 3.16 -0.40 -0.35; Si 2.71 -0.09 -1.92; O -0.54 1.48 2.93; O 2.03 -1.52 -2.21; O -0.11 -3.04 -1.52; C -0.74 -1.86 2.81; Si -0.54 -0.08 3.45; O -0.17 -1.22 -3.27; Si 0.75 -2.74 2.13; Si -0.89 -3.45 -0.21; Si 0.77 -2.38 -2.66; Si 3.18 -1.71 0.62; O 0.28 -3.64 0.88; Si -2.33 -2.48 1.92"}}, "cell 5": {"energy_above_the_free_gas_eV": {"r²SCAN+rVV10": -0.12, "rev-vdW-DF2": -0.15, "PBE0-D3(BJ)": -0.14, "r²SCAN": -0.03}, "r²SCAN+rVV10": {"zero-point_energy_above_the_free_gas's_eV": 0.05, "gas's_wavenumbers_per_cm": ["soft", 140, 170, 200, 230, 4350], "gas's_bonds_Å": [0.747], "nearest_contacts_Å": "H···O 2.75, H···O 2.98, H···O 2.99, H···O 3.11, H···O 3.21, H···O 3.24", "gas's_Bader_charge": 0.0, "from_its_centre_to_the_untouched_film's_nearest_atom_Å": 3.05, "film's_largest_move_Å": "O 0.06", "film's_strain_energy_eV": 0.0, "film's_bonds_changed": "none", "gas's_atoms_from_its_centre_Å": "H -0.22 0.07 -0.29; H 0.22 -0.07 0.29", "film's_atoms_within_4_Å_of_that_centre": "O -0.25 1.12 -2.83; O -1.03 2.68 1.20; O -1.18 -1.77 2.31; O -2.13 -0.53 -2.50; O 0.11 3.15 -1.14; O 1.66 2.74 1.01; Si 0.23 3.36 0.46; O -1.46 0.89 3.05; O -3.18 1.52 -0.11; Si -2.12 -0.58 2.94; Si -0.63 2.64 -2.49; Si -1.10 0.04 -3.66; O 1.69 1.28 3.24; O 2.52 -1.07 -2.81; Si -1.88 2.41 2.56"}}}, "run_times": ["r²SCAN+rVV10 relaxation and vibrations of the free gas, in VASP (2 atoms): 198 s on 16 vCPUs (AMD EPYC).", "single points in r²SCAN+rVV10, then rev-vdW-DF2, then r²SCAN, then PBE0-D3(BJ), in VASP, 16 runs (2 to 118 atoms): 162 to 2,323 s each on 16 vCPUs (AMD EPYC, Intel Xeon).", "r²SCAN+rVV10 relaxation of the film alone, in VASP, 6 runs (116 atoms): 166 to 425 s each on 16 vCPUs (AMD EPYC, Intel Xeon).", "the search for sites and paths with the learned potential PET-MAD-S 1.6, 5 runs (118 atoms): 1,585 to 3,044 s each on 16 vCPUs (AMD EPYC).", "r²SCAN+rVV10 relaxation of the gas at a site, in VASP, 20 runs (118 atoms): 183 to 483 s each on 16 vCPUs (AMD EPYC, Intel Xeon).", "r²SCAN+rVV10 search for the saddle at a top, in VASP, 19 runs (118 atoms): 340 to 1,942 s each on 16 vCPUs (AMD EPYC, Intel Xeon).", "r²SCAN+rVV10 relaxations from both sides of the highest top, in VASP, 5 runs (118 atoms): 955 to 2,457 s each on 16 vCPUs (AMD EPYC).", "single points in r²SCAN+rVV10, in VASP, 10 runs (116 atoms): 231 to 432 s each on 16 vCPUs (AMD EPYC, Intel Xeon).", "r²SCAN+rVV10 vibrations of the gas in the held film, in VASP, 10 runs (118 atoms): 575 to 845 s each on 16 vCPUs (AMD EPYC, Intel Xeon)."]}